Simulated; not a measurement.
{"material": "amorphous Ge₄₂S₃₈Te₂₀", "nominal_atomic_percent": {"Ge": 42.0, "S": 38.0, "Te": 20.0}, "how_its_cells_were_made": "A learned potential (a NEP) cooled 6 melts of about 100 atoms (starting temperature 1200 K) at 0.7 K/ps, under 0.3 GPa, and another, PET-MAD, annealed them. VASP, in r²SCAN+rVV10 without spin, then relaxed each glass's atoms and volume at 0 K. The melts were cooled under a load, which was chosen to bring six trial glasses near their measured densities. So fast a quench leaves more disorder than a real glass has, and the composition may really crystallise or unmix.", "cell": "Number 2 of 6. One cell's values scatter about the glass's.", "atoms_in_the_cell": {"Ge": 42, "S": 38, "Te": 20}, "structure": {"method": "A learned potential's quench, last relaxed in r²SCAN+rVV10 by our DFT code.", "cubic_cell_side_angstrom": 14.202, "positions_angstrom": {"Ge": [[4.8, 12.5, 12.3], [2.14, 11.56, 4.07], [11.08, 1.85, 6.81], [7.24, 10.61, 6.44], [1.87, 13.06, 6.19], [2.5, 13.02, 9.6], [8.51, 2.74, 8.94], [9.89, 0.74, 14.18], [9.79, 10.02, 8.91], [12.54, 0.45, 4.11], [6.32, 2.32, 6.21], [7.27, 0.69, 11.67], [0.72, 0.46, 11.82], [3.81, 5.5, 3.94], [1.28, 2.11, 13.6], [11.24, 4.95, 8.7], [4.87, 10.95, 7.17], [8.99, 11.39, 12.36], [14.07, 13.78, 1.24], [10.37, 6.96, 5.04], [4.77, 7.05, 11.46], [1.99, 9.4, 8.15], [9.08, 1.13, 3.62], [6.47, 6.68, 1.31], [11.92, 8.17, 13.78], [9.69, 9.55, 2.56], [7.0, 14.07, 4.13], [3.1, 6.85, 7.34], [7.71, 7.46, 8.14], [5.46, 1.32, 2.69], [10.06, 6.79, 7.49], [11.48, 3.77, 3.14], [0.76, 4.87, 1.42], [8.8, 7.15, 2.1], [6.04, 9.67, 13.81], [13.75, 7.99, 2.71], [2.37, 8.27, 5.35], [8.86, 7.16, 12.19], [0.56, 6.13, 9.46], [3.03, 2.0, 5.26], [2.35, 6.28, 12.24], [12.36, 0.95, 14.19]], "S": [[9.77, 0.99, 8.38], [9.37, 1.32, 12.08], [13.35, 2.4, 3.55], [11.91, 9.15, 1.72], [7.01, 8.39, 6.21], [10.28, 9.14, 4.73], [5.2, 5.06, 2.17], [1.19, 1.06, 6.12], [4.11, 9.95, 8.97], [2.57, 7.23, 3.25], [11.29, 8.55, 8.17], [4.27, 2.59, 7.05], [8.34, 9.33, 13.42], [3.88, 10.15, 5.19], [12.66, 5.72, 10.23], [7.68, 3.83, 7.2], [1.69, 0.87, 1.24], [3.85, 0.32, 4.1], [6.68, 2.03, 9.97], [12.69, 0.29, 12.04], [9.72, 4.15, 10.17], [10.05, 2.77, 4.99], [12.2, 0.02, 6.28], [8.81, 5.82, 3.91], [12.44, 3.44, 7.51], [13.87, 13.04, 3.36], [0.91, 5.85, 7.3], [5.71, 11.77, 0.13], [2.39, 3.71, 3.94], [9.11, 11.49, 7.36], [1.82, 4.72, 10.64], [7.1, 0.23, 6.37], [5.31, 8.59, 1.39], [5.03, 9.3, 11.89], [4.7, 5.82, 5.88], [6.41, 2.96, 4.12], [7.94, 9.07, 9.69], [10.73, 13.9, 3.05]], "Te": [[2.95, 4.05, 14.03], [6.63, 5.78, 13.02], [0.24, 7.1, 14.14], [8.57, 2.44, 1.39], [7.3, 12.44, 10.66], [11.11, 10.99, 10.94], [1.77, 12.24, 12.31], [5.97, 5.97, 9.31], [7.21, 11.47, 3.99], [0.21, 9.76, 4.94], [0.52, 11.82, 8.2], [13.18, 3.46, 13.86], [9.53, 12.4, 0.47], [1.04, 8.49, 10.5], [5.24, 0.88, 13.18], [14.16, 11.47, 0.13], [12.71, 5.95, 4.45], [1.4, 1.25, 9.51], [10.23, 6.03, 0.14], [4.17, 13.45, 7.5]]}}, "density": {"method": "The volume that VASP's r²SCAN+rVV10 gave after the learned potential's quench.", "known_error": "It was about 4% under the measured density in 32 chalcogenide glasses and films.", "g_per_cm3": 3.95}, "thermal_conductivity": {"method": "Calculated by the harmonic theory of Allen and Feldman, in r²SCAN+rVV10 without spin, by our plane-wave PAW DFT code. That relaxed the cell's atoms again at its volume, to 0.003 eV/Å, and found its force constants by perturbation theory, at 300 eV and Γ. They were interpolated to 4×4×4 wavevectors, with the long-ranged forces of the Born charges. A mode's diffusivity sums its couplings to the others by the heat flux, and we gave that sum's delta function a Gaussian's standard deviation of 0.48 meV, which is four spacings of the lower half of the modes. The modes have Bose–Einstein statistics, and the structure is frozen at every temperature. Anharmonicity, the long free paths of sound waves, any electrons' heat and a film's interfaces are left out.", "known_error": "It usually reads low, and it failed its check on changes. For about 35 chalcogenide glasses and films at room temperature, it gave a median of about 0.75 of the measured value, and 0.6 to 1.15 for eight in ten. Most bulk selenides read about 0.7, as did Ge₂Sb₂Te₅, the best-measured film, while one laboratory's films and two Te-rich glasses mostly read high. It followed the changes among bulk Ge–Ga–Se glasses, but among like tellurides it did worse than assuming none. Other temperatures are unchecked, and many such glasses soften or crystallise below 600 K.", "at_300_k_w_per_m_k": 0.166, "along_x_y_and_z_at_300_k_w_per_m_k": [0.164, 0.156, 0.178], "by_temperature_w_per_m_k": {"100 K": 0.144, "150 K": 0.156, "200 K": 0.161, "250 K": 0.164, "300 K": 0.166, "400 K": 0.168, "500 K": 0.169, "600 K": 0.17}}, "dielectric_response": {"method": "Perturbation theory in r²SCAN+rVV10 by our DFT code, on one shifted k-point, with the ions' part from the harmonic modes at Γ. One soft mode can dominate that part in a cell.", "known_error": "These weren't checked against measurements, and defect levels in a quenched cell's gap can inflate them. In 99 chalcogenide cells the electronic constant was a median 6% above that of a method in VASP, and the static one 9%. In this cell, the program warned that the k-points may be too few for this response.", "electronic_dielectric_constant": 8.94, "static_dielectric_constant": 14.2, "mean_born_charges_e": {"Ge": 2.18, "S": -1.82, "Te": -1.13}}, "run_times": ["r²SCAN+rVV10 relaxation, perturbation theory with a field and Allen–Feldman sums in our DFT code (100 atoms): 694 s on 16 vCPUs (AMD EPYC)."]}